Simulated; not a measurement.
{"property": "XPS core-level shifts at a defect", "host": "bixbyite Y₂O₃", "formula": "Y2O3", "space_group": "Ia-3", "defect": "Sc on a site of Y", "symbol": "Sc_Y(0)", "charge": 0, "series": ["Core-level shifts of the host's atoms around a guest on a site of Y in bixbyite Y₂O₃"], "method": "Every value is calculated by DFT, and not measured, in the plane-wave PAW program VASP 6.6.1. The cell has 160 sites, on a lattice from r²SCAN in our DFT code, with one mean-value k-point, a cutoff of 410 eV and the PAW files O, Sc_sv and Y_sv. The start is the lowest state of this charge in an earlier search of many sites, shapes and spins, in r²SCAN and HSE06. Its relaxation is in the meta-GGA r²SCAN, as a closed shell. That state's bonds, charges and core levels are used to choose at most three atoms, within 5.5 Å of the defect. On that structure, r²SCAN, the screened hybrid HSE06 and the GGA PBEsol give each one's binding energy as the difference of two total energies (ΔSCF), without and with a whole core hole. Its electron leaves the cell, the valence electrons relax, and the atoms and the other core electrons are held. The hole has no spin, and there is no spin–orbit coupling. Such an energy holds a constant of the PAW file, so only its shift is given, from a reference in the same supercell. Our own code aligns each cell with the perfect one by its far atoms' core levels, and takes out the potential of a charged defect's images, as Kumagai and Oba's point charges (Phys. Rev. B 89, 195205) in the crystal's calculated static permittivity. Bader charges are from critic2, with the smooth valence density summed in the whole density's basins, so they can differ from all-electron ones. The warm-ups start from neutral atoms' density, which in a charged cell draws a harmless warning from VASP's mixer (BRMIX).", "definitions": "A positive shift is to a higher binding energy. It's that between two peaks of one sample, with one Fermi level, in the limit of few defects. A defect that moves the Fermi level also moves all the peaks together, which isn't counted. A charged defect's own potential is counted, with no screening by free carriers or by a nearby defect of the other sign. The initial-state part is from the Kohn–Sham core level in the ground state, and the screening part is the rest, which is negative where the electrons screen the hole better than at the reference. The final state is the one that an SCF with a closed shell reached, and there are no satellites, widths or intensities. Few atoms lie beside a dilute defect, so a shift doesn't show that its peak could be seen. A small v is a vacancy.", "lab_check": "This method missed its lab check, whose mark was a mean miss of 25%. On 36 shifts of a host's atom with one or two known bonds changed, r²SCAN's mean miss was 0.63 eV, or 56% of the measured shifts' mean size (59% in HSE06 and 52% in PBEsol). Of the 34 that were measured at 0.3 eV or more, it gave 33 the right sign and 1 almost no shift, but it gave the smaller shift of Si–H in silicon the wrong sign. All are lines of O, C, Si, Ge or As, so no metal's line was checked, and none was measured at a lone defect in a bulk crystal. They are of the same bond at a surface, at an interface or in a film, where its strain, screening and charge differ. Our shift was too large in 13 of the 14 where our defect was charged (mostly O–H), and too small in 15 of the 22 where it was neutral. On 6 shifts between two forms of a guest, mostly in heavily doped or implanted samples, r²SCAN's mean miss was 2.55 eV (89%), with every sign right. Most of that miss is from two shifts in SiO₂ between forms of opposite charge, which it made about 2.5 times too large.", "known_error": "In our tests in r²SCAN, a cell about twice as large moved 35 shifts at 16 charged defects by a mean 0.02 eV (1.5% of their mean size) and at most 0.08, and 12 shifts at 6 neutral ones by a mean 0.04 eV (6%) and at most 0.15, at a deep defect in silicon. A cutoff of 600 eV with harder PAW files for the light elements moved 20 shifts by a mean 0.01 eV (0.7%). Like atoms' core levels in the perfect cells differ by up to 0.04 eV, and mostly by under 0.01, so a shift of under 0.1 eV means little. Searching 47 defects again, with three times the random moves, found a state that was over 0.1 eV lower at 5 of their 154 stable charges (3%), all in oxides.", "notes": ["Sc's own line isn't given, as this defect is the reference for Sc's other forms in this crystal."], "lines": [{"line": "O 1s", "atom": "O4", "which": "the O whose bonds the defect changes most, or one of several such, which is on or near a site of its own, 2.2 Å from the nearest part of the defect", "neighbours_in_r²SCAN": "1 Sc at 2.18 Å and 3 Y at 2.26 to 2.33 Å", "Bader_charge_in_r²SCAN_e": -1.45, "against": "the line of O in the perfect crystal", "shift_eV": {"r²SCAN": -0.06, "HSE06": -0.06, "PBEsol": -0.06}, "agreement_between_methods": "The three methods agree that it's within 0.1 eV of zero. They span 0.00 eV.", "parts_in_r²SCAN_eV": {"initial_state": -0.01, "screening": -0.05}, "alignment_and_images_included_in_r²SCAN_eV": -0.02, "reference_sites_in_r²SCAN": [{"neighbours": "4 Y at 2.25 to 2.33 Å", "Bader_charge_e": -1.47}]}, {"line": "Y 3d", "atom": "Y14", "which": "of the Y at and around the defect, the one with the largest initial-state shift, which is on or near a site of its own, 4.0 Å from the nearest part of the defect", "neighbours_in_r²SCAN": "6 O at 2.24 to 2.34 Å", "Bader_charge_in_r²SCAN_e": 2.2, "against": "the line of Y on the same kind of site in the perfect crystal", "shift_eV": {"r²SCAN": 0.01, "HSE06": 0.01, "PBEsol": 0.01}, "shift_from_the_mean_line_of_all_its_sites_eV": {"r²SCAN": -0.02, "HSE06": -0.01, "PBEsol": -0.01}, "agreement_between_methods": "The three methods agree that it's within 0.1 eV of zero. They span 0.00 eV.", "parts_in_r²SCAN_eV": {"initial_state": 0.02, "screening": -0.01}, "alignment_and_images_included_in_r²SCAN_eV": -0.02, "reference_sites_in_r²SCAN": [{"share": 0.25, "neighbours": "6 O at 2.28 Å", "Bader_charge_e": 2.21, "shift_from_the_mean_eV": 0.08}, {"is_this_atom's": true, "share": 0.75, "neighbours": "6 O at 2.25 to 2.33 Å", "Bader_charge_e": 2.2, "shift_from_the_mean_eV": -0.03}]}], "structure_in_r²SCAN": {"shape": "One Sc lies on a 6-fold site of Y, with 6 O at 2.18 Å. The site of Y that holds Sc is of kind 1 of 2, which has 6 O at 2.28 Å in the perfect crystal.", "largest_force_eV_per_Å": 0.02, "triplet_above_the_closed_shell_at_this_structure_and_k_point_eV": 4.9, "nearest_and_most_shifted_atoms": {"columns": "atom, x, y and z (Å from the defect's middle), Bader charge (e), and initial-state shift (eV; O 1s and Y 3d) from its own site in the perfect crystal, or for one of the defect's own atoms from its reference", "rows": ["Sc1 0.000 0.000 0.000 +2.10 –", "O2 -1.426 -1.341 0.959 -1.45 -0.01", "O3 -1.341 0.959 -1.427 -1.45 -0.01", "O4 0.959 -1.427 -1.341 -1.45 -0.01", "O5 -0.959 1.427 1.341 -1.45 -0.01", "O6 1.427 1.341 -0.959 -1.45 -0.01", "O7 1.341 -0.959 1.427 -1.45 -0.01", "Y8 -2.620 2.272 0.012 +2.20 +0.02", "Y9 -2.271 -0.012 2.620 +2.20 +0.02", "Y10 0.013 -2.620 2.271 +2.20 +0.02", "Y11 2.272 0.013 -2.620 +2.20 +0.02", "Y12 -0.012 2.620 -2.271 +2.20 +0.02", "Y13 2.620 -2.271 -0.012 +2.20 +0.02", "Y14 -2.638 -2.984 -0.012 +2.20 +0.02", "Y15 0.012 2.639 2.984 +2.20 +0.02", "Y16 -2.984 -0.012 -2.639 +2.20 +0.02", "O17 -1.037 -1.492 3.904 -1.47 +0.02", "O18 -3.903 1.038 1.492 -1.47 +0.02", "O19 1.493 -3.904 1.037 -1.47 +0.02", "O20 -1.492 3.904 -1.038 -1.47 +0.02", "O21 1.038 1.492 -3.904 -1.47 +0.02", "O22 3.904 -1.037 -1.492 -1.47 +0.02"]}, "primitive_cell_Å": ["5.3045 5.3045 5.3045", "5.3045 -5.3045 -5.3045", "-5.3045 5.3045 -5.3045"], "supercell_matrix": [[-1, 1, 0], [0, -1, 1], [1, 2, 1]], "nearest_image_Å": 15}, "run_times": ["r²SCAN relaxation in VASP, with core levels and a triplet's single point (160 atoms): 1,019 s on 16 vCPUs (Intel Xeon).", "r²SCAN relaxation of the perfect cell in VASP, with core levels and Bader charges (160 atoms): 566 s on 16 vCPUs (AMD EPYC).", "r²SCAN single point in VASP, and its Bader charges in critic2, 2 runs (160 atoms): 539 to 779 s each on 16 vCPUs (AMD EPYC).", "r²SCAN single points without a core hole and with each, in VASP, from a semilocal warm-up, 3 runs (160 atoms): 897 to 3,636 s each on 16 vCPUs (AMD EPYC).", "HSE06 single point without a core hole, in VASP, from a semilocal warm-up, 2 runs (160 atoms): 3,844 to 3,989 s each on 16 vCPUs (AMD EPYC, Intel Xeon).", "HSE06 single point with a core hole, in VASP, from a semilocal warm-up, 5 runs (160 atoms): 3,004 to 4,389 s each on 16 vCPUs (AMD EPYC, Intel Xeon).", "PBEsol single points without a core hole and with each, in VASP, from a semilocal warm-up, 3 runs (160 atoms): 494 to 1,552 s each on 16 vCPUs (AMD EPYC).", "PBEsol single point without a core hole, in VASP, from a semilocal warm-up (160 atoms): 256 s on 16 vCPUs (AMD EPYC)."]}